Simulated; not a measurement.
{"formula": "Li2Ni3GaO8", "space_group": "C2/m", "property": "refractive index and optical absorption", "method": {"name": "r²SCAN+U by independent particles, moved to HSE06's gap, without excitons, local fields, phonons or spin–orbit coupling", "program": "dft", "known_error": "We have no test on magnets, and in our tests on 54 other crystals with direct gaps over 1.2 eV, it missed the refractive index measured below the gap by 3% on average."}, "notes": ["HSE06 can hold up moments and open a false gap in a compound that is really a metal, as many with one d electron or a mixed valence are.", "The onsets share the error of HSE06's gap. In our tests on 44 magnetic insulators of 3d metals, HSE06 missed the measured gap, mostly an edge of absorption, by 0.7 eV on average, and was usually too wide.", "Coordinates of k are in the reciprocal axes of the conventional cell.", "The remaining notes are on the crystal's structure and ground state.", "In our tests on oxides, the gap in r²SCAN with a U missed measured ones by 0.5 eV on average, and was about as often too wide as too narrow.", "r²SCAN+U can choose the wrong magnetic order, or give one to a crystal that really has none.", "With a U, an order of the d orbitals can distort a crystal far more than it really does."], "caution": "Some of these results are doubtful; see the notes after them.", "values": {"refractive_index_at_long_wavelengths": 2.45, "electronic_permittivity": 6.02, "refractive_index_at_589_nm": 2.7, "refractive_index_at_589_nm_by_polarisation": {"at 21° from a": 2.55, "at 55° from c": 2.75, "along b": 2.79}, "birefringence_at_long_wavelengths": 0.202, "birefringence_at_589_nm": 0.245, "abbe_number": null, "onset_of_direct_absorption_at_1_per_μm_eV": 2.33, "onset_above_band_gap_eV": 0.59, "onset_of_direct_absorption_at_10_per_μm_eV": 3.49, "direct_absorption_at_589_nm_per_μm": 0, "efficiency_of_an_ideal_solar_cell_0.5_μm_thick_by_direct_absorption_percent": 10.8}, "structure": {"cell": {"a": 9.987, "b": 5.606, "c": 5.686, "beta": 124.41}, "sites": [["Li", "4i", 0.3875, 0, 0.1284], ["Ni", "2a", 0, 0, 0], ["Ni", "4f", 0.25, 0.25, 0.5], ["Ga", "2c", 0, 0, 0.5], ["O", "4i", 0.241, 0, 0.7111], ["O", "4i", 0.2531, 0, 0.2855], ["O", "8j", 0.0233, 0.2278, 0.2639]], "relaxed_in": "r²SCAN+U (U = 2.4 eV on Ni)", "starting_structure": "a calculated one, made by putting other elements into a structure from the Materials Project or the Crystallography Open Database and relaxing it with the learned potential PET-OMat"}, "ground_state": {"method": "r²SCAN+U", "program": "dft", "energy_above_hull_meV_per_atom": 13, "magnetic_order": "ferromagnetic"}, "notes_on_the_results": {"notes": ["Every transition is moved up by 1.34 eV, which makes the least direct gap 2.33 eV, as in HSE06. The band gap in HSE06 is 1.75 eV, and without phonons nothing is absorbed between the two.", "The transition across r²SCAN+U's least direct gap, at a point near k = (0.75, 0.33, −0.43), is weak: its Kane energy 2|p|²/m is 0.06 eV, as a mean over polarisations. The first transition at that point whose mean Kane energy is 1 eV or more lies 2.44 eV higher.", "Some polarisation reaches 1 per μm at 2.33 eV, and at 2.46 eV all of them do, a spread of 0.13 eV. The first polarisation lies nearly perpendicular to the bc plane and the last at 19° from c, 80° apart.", "Up to 9 eV, the mean ε₂, smoothed by 0.1 eV, has peaks of 1.3 at 2.8 eV and 11 at 4.4 eV.", "The mean index rises by 0.2202 from 656 to 486 nm, for an Abbe number of 7.7, which doesn't count, since the crystal absorbs at or near those wavelengths.", "Sunlight (AM1.5G) offers 21.2 mA/cm² above the band gap of 1.75 eV, of which a film 500 nm thick on a mirror, with no reflection at its front, absorbs 8.3 by direct transitions. With only the radiative loss of a perfect absorber with that gap, a film's efficiency would be 10.8%. With so indirect a gap a real film also absorbs with a phonon's help, as silicon does, and could be far more efficient. That is as uncertain as the absorption near the edge.", "The shift exceeds the gap that it corrects, so the strength of the absorption near the edge is uncertain. Where that absorption is strong, the index is uncertain too, even at long wavelengths. In a magnet one shift for all transitions is crude, and those within an ion's own shell, which colour many such crystals, are missing.", "The remaining notes are on the crystal's structure and ground state.", "The crystal's relaxation began in space group R-3m with 14 atoms in the primitive cell, and didn't keep that symmetry."]}, "run_times": {"this_property": ["HSE06 single point with band energies (14 atoms, 60 k-points, bands at 4 k-points, spin-polarised): 38 s on 16 vCPUs (Intel Xeon).", "r²SCAN+U single point with independent-particle optics (14 atoms, 300 k-points, 150-point k-mesh for the optics, 110 bands, k·p interpolation between the k-points, spin-polarised): 54 s on 16 vCPUs (Intel Xeon).", "r²SCAN+U single point with independent-particle optics (14 atoms, 300 k-points, 1 k-point for the optics, 33 empty bands, spin-polarised): 60 s on 16 vCPUs (Intel Xeon).", "Together these used 41 vCPU-minutes."]}}